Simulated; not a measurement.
{"formula": "Ba4Bi2O", "space_group": "I4mm", "property": "quasiparticle band gap", "method": {"name": "G₀W₀ from r²SCAN, without phonons or spin–orbit coupling, but for the values that name the coupling", "program": "dft", "known_error": "In our tests on nine simple compounds of Tl, Pb or Bi, G₀W₀ from r²SCAN was 0.3 eV too wide on average with spin–orbit coupling."}, "notes": ["For the gap with spin–orbit coupling, each band edge is moved as the coupling moves it in r²SCAN.", "The DFT code gives the quasiparticle levels, and our own scripts extrapolate them in plane waves and k-points and interpolate them onto a denser mesh of k-points.", "Coordinates of k are in the reciprocal axes of the conventional cell.", "The remaining notes are on the crystal's structure and ground state.", "The ground state's two gaps alone don't show whether spin–orbit coupling has inverted the bands."], "values": {"band_gap_eV": 1.4, "gap_type": "direct", "valence_top_at": "zone-boundary point k = (0, 0, 1)", "conduction_bottom_at": "zone-boundary point k = (0, 0, 1)", "least_direct_gap_eV": 1.4, "numerical_error_eV": 0.06, "quasiparticle_weight_at_valence_top": 0.76, "quasiparticle_weight_at_conduction_bottom": 0.77, "gap_between_the_same_states_in_r²SCAN_eV": 0.89, "gap_between_the_same_states_with_bare_exchange_eV": 5.4, "band_gap_with_spin_orbit_eV": 0.88, "least_direct_gap_with_spin_orbit_eV": 0.88}, "structure": {"cell": {"a": 5.26, "c": 18.766}, "sites": [["Ba", "2a", 0, 0, 0], ["Ba", "2a", 0, 0, 0.3436], ["Ba", "4b", 0, 0.5, 0.1632], ["Bi", "2a", 0, 0, 0.5276], ["Bi", "2a", 0, 0, 0.8023], ["O", "2a", 0, 0, 0.144]], "relaxed_in": "r²SCAN+rVV10", "starting_structure": "a calculated one from the Materials Project"}, "ground_state": {"method": "r²SCAN+rVV10", "program": "dft", "energy_above_hull_meV_per_atom": 0, "band_gap_eV": 0.86, "band_gap_with_spin_orbit_eV": 0.34, "magnetic_order": "none"}, "notes_on_the_results": {"notes": ["G₀W₀ starts from r²SCAN without rVV10, whose gap on this structure is 0.89 eV.", "On 72 k-points, with the screening and the empty bands cut off at 100 eV, G₀W₀'s gap is an unconverged 1.26 eV. Extrapolating the mesh, from 32 and 72 points, changes that by +0.02 eV. Extrapolating the basis, by runs with harder PAW files and cutoffs of up to 260 eV on a coarser mesh, and by a remainder that is fitted to higher cutoffs in small cells, changes it by +0.13 eV. The numerical error is about ±0.06 eV, mostly from the basis.", "With the coupling, r²SCAN's least direct gap is 0.37 eV. Its bands are taken not to be inverted, since the states on the gap's two sides don't exchange their weights on the elements."]}, "run_times": {"this_property": ["G₀W₀@r²SCAN quasiparticle energies with their ground state, 4 runs (7 atoms): from 19 s (2×2×2 k-mesh, 627 bands, 100 eV screening cutoff) to 98 s (2×2×2 k-mesh, 1,295 bands, 165 eV screening cutoff) on 4 vCPUs (AMD EPYC), summing to 3.9 min.", "G₀W₀@r²SCAN quasiparticle energies with their ground state, 2 runs (7 atoms): 60 s (72 k-points, 627 bands, 100 eV screening cutoff) and 1.7 min (2×2×2 k-mesh, 2,517 bands, 260 eV screening cutoff) on 16 vCPUs (AMD EPYC).", "r²SCAN+rVV10 single point with band energies (7 atoms, 100 k-points, bands at 14 k-points): 13 s on 4 vCPUs (AMD EPYC).", "r²SCAN single point, 2 runs (7 atoms): 6 s (36 k-points) and 18 s (147 k-points) on 4 vCPUs (Intel Xeon).", "r²SCAN single point with band energies, 3 runs (7 atoms): from 8 s (100 k-points, bands at 3 k-points) to 15 s (100 k-points, bands at 59 k-points) on 4 vCPUs, summing to 35 s.", "r²SCAN+SOC single point with band energies (7 atoms, 75 k-points, with a search for the band edges over many further k-points): 16 s on 16 vCPUs (AMD EPYC).", "r²SCAN+SOC single point with band energies (7 atoms, 75 k-points, bands at 7 k-points): 31 s on 4 vCPUs (AMD EPYC).", "Together these used 70 vCPU-minutes."]}}